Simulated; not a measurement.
{"formula": "Ni3Zn2Si", "space_group": "Cmmm", "property": "Bader charges", "method": {"name": "r²SCAN, with Bader's analysis of the density", "program": "our DFT code", "known_error": "In our tests on over 100 crystals, our DFT code's and VASP's mean charges of an element differed by 0.01 e in the median, and by about 0.3 e at most, in perchlorates, where our DFT code's match a calculation with all the electrons."}, "notes": ["Sites are numbered by element in the order of the structure's list, and are given only where an element's atoms differ by 0.05 e or more.", "A Bader charge is not an oxidation state: in a salt it's usually smaller, and in an alloy it also counts how the atoms share the space.", "Our own script averages the atoms' charges, and gives any maximum of the density on a bond between two like atoms of a non-metal or metalloid to those atoms.", "Electrons between the atoms, as in an electride, count as an atom's unless the density has a maximum there."], "values": {"mean_charges_e": {"Ni": -0.34, "Zn": 0.28, "Si": 0.45}, "charges_of_unlike_sites_e": {"Zn1": 0.22, "Zn2": 0.37, "Zn3": 0.26}, "mean_basin_volumes_Å3": {"Ni": 11.7, "Zn": 11.2, "Si": 10.7}}, "structure": {"cell": {"a": 3.906, "b": 11.752, "c": 5.935}, "sites": [["Ni", "4k", 0, 0, 0.2605], ["Ni", "8n", 0, 0.3259, 0.2763], ["Zn", "2b", 0.5, 0, 0], ["Zn", "2c", 0.5, 0, 0.5], ["Zn", "4i", 0, 0.1665, 0], ["Si", "4j", 0, 0.1604, 0.5]], "relaxed_in": "r²SCAN", "starting_structure": "a calculated one from the Alexandria database"}, "ground_state": {"method": "r²SCAN", "program": "our DFT code", "energy_above_hull_meV_per_atom": 18, "magnetic_order": "none"}, "run_times": {"this_property": ["Our DFT code, r²SCAN single point with Bader charges (12 atoms, 648 k-points): 55 s on 4 vCPUs (AMD EPYC)."]}}